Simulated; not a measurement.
{"step": "CCHCH(O)CHC* → CCHCHCHC* + O*", "face": "Ir(111)", "about": "Part of a network of reactions for the thermal atomic layer deposition of Ir on itself. The slab was cut from the crystal at rev-vdW-DF2's lattice (a = 3.859 Å), and is 11.1 Å thick, with its lowest 67% of atoms held. In rev-vdW-DF2's tests of this slab with Cl, CO and an adatom, a finer k-mesh than the energies' moved an energy of adsorption by up to 0.02 eV (1.0%), a wider cell (where the site was the same) by 0.05 eV (2.3%), and more held layers by 0.06 eV (2.9%), where the percentages are of those energies' mean size.", "method": "Plane-wave PAW DFT in our DFT code. rev-vdW-DF2 made the structures and vibrations, from starts that learned potentials proposed, and r²SCAN+rVV10, optB88-vdW and RPBE are single points on those structures. optB88-vdW is close kin to rev-vdW-DF2, so their agreement shows little, and RPBE has no dispersion, so it binds large fragments too weakly. A star marks what is adsorbed. Each fragment is alone in its cell on a clean face, where a film that grows is crowded and rough. Energies are electronic, with no zero-point energy unless they say so. The slab is Ir96, with its lowest 64 atoms held, in a cell of 1.03 nm² by 27.5 Å, with a dipole correction. Its k-mesh is 2×2 shifted for structures and 3×3 shifted for energies, which are extrapolated from a Gaussian smearing of 0.2 eV. Each energy had a search for lower electronic states. rev-vdW-DF2's also tested for a magnet, and the other methods have spin only where it found one. Wavenumbers are with the slab held still, so by the reduced mass the stretch of a bond to one of its atoms is too low, by up to about half where that atom is much the lighter. Reactants and products are each at their lowest found, and apart, from runs that aren't among those timed here. Atoms count as bonded within 1.22 times the sum of their covalent radii plus 0.1 Å, and hollows of different stacking aren't told apart.", "search": "The learned potential PET-MAD began 18 scans and 40 guesses with the bonds half made, and refined the lowest, which it also tried at 24 other places. Another learned potential climbed from 32 copies of the lowest tops. DFT tried 2 of the lowest paths, and a lower one may exist. Moves between sites and conformers are taken to be faster than the step. One calculator jumped between all these structures, which is the likely cause of any warning on its trajectory's energy.", "known_errors": ["Against 15 barriers of small molecules on Ru, Rh, Ir and NiAl, derived from measurements (three are those of functionals that match molecular beams, one of them RPBE), the mean absolute error was 0.41 eV (46% of the mean size) in rev-vdW-DF2, 0.50 (55%) in r²SCAN+rVV10, 0.35 (39%) in optB88-vdW and 0.16 (18%) in RPBE. On average rev-vdW-DF2 put the 7 from the gas 0.56 eV (77%) too low, the 5 splittings on the surface 0.29 eV (31%) too low and the 3 recombinations 0.28 eV (22%) too high. In rev-vdW-DF2, 29 differences between them of over 0.2 eV (0.87 on average) were 58% off, and 86% had the right sign. So rev-vdW-DF2 missed our pass mark (0.2 eV and 25%, with differences under 50% off and 85% right in sign). RPBE met it. Trends between faces are barely tested. No measured case had a halogen, a precursor or a large ligand, or was on Mo or a silicide.", "A random 162 steps were searched again on PET-MAD alone, about three times as hard and from another seed. In rev-vdW-DF2 its top was over 0.1 eV lower (about 14% of a typical barrier) in 24, and that much higher in 11. Only 10 of the lower ones were converged saddles that lead to the products, and those were at most 0.5 eV lower.", "As a test of the program alone, VASP made r²SCAN+rVV10 single points on the same structures for 1099 steps of smaller fragments without spin. Its barriers differed from our DFT code's by a mean 0.004 eV (0.6% of their mean size), and by at most 0.03."], "outcome": "The top is a saddle that was converged on DFT's forces, with a negative curvature along its mode. DFT relaxations from its two sides gave the structures before and after it. Those could stop at 0.05 eV/Å, so either may be a shelf and no true minimum.", "top_above_the_reactants_eV": {"rev-vdW-DF2": 0.54, "r²SCAN+rVV10": 0.68, "optB88-vdW": 0.49, "RPBE": 0.51, "range": "0.19 eV, 34% of their mean size (0.19 eV without RPBE)"}, "reaction_energy_eV": {"rev-vdW-DF2": -0.71, "r²SCAN+rVV10": -0.72, "optB88-vdW": -0.77, "RPBE": -0.76, "range": "0.06 eV, 8% of their mean size (0.06 eV without RPBE)", "signs": "agree"}, "rates": {"about": "By transition-state theory, at kT/h over the highest in free energy of the top and the two sides, with no tunnelling, diffusion or count of equivalent paths. Where two fragments meet, a constant is per site, and is to be multiplied by both coverages. The adsorbate's atoms vibrate harmonically on a rigid slab, with imaginary modes and those under 50 cm⁻¹ raised to that, which understates the entropy of what is loosely bound.", "°C": [200, 300, 400], "forward": {"rev-vdW-DF2_zero_point_change_to_the_top_eV": -0.04, "rev-vdW-DF2_prefactor_over_the_top_at_300_°C_per_s": "1.7e+13", "log10_rate_constant_per_s": {"rev-vdW-DF2": [7.8, 8.8, 9.5], "r²SCAN+rVV10": [6.4, 7.6, 8.5], "optB88-vdW": [8.4, 9.3, 10.0], "RPBE": [8.2, 9.2, 9.8], "range": [2.0, 1.7, 1.5], "range_without_RPBE": [2.0, 1.7, 1.5]}}, "backward": {"rev-vdW-DF2_zero_point_change_to_the_top_eV": 0.0, "rev-vdW-DF2_prefactor_over_the_top_at_300_°C_per_s": "1.3e+12", "log10_rate_constant_per_s": {"rev-vdW-DF2": [-1.2, 1.1, 2.8], "r²SCAN+rVV10": [-2.8, -0.2, 1.6], "optB88-vdW": [-1.3, 1.1, 2.7], "RPBE": [-1.3, 1.0, 2.7], "range": [1.6, 1.3, 1.2], "range_without_RPBE": [1.6, 1.3, 1.2]}}}, "in_rev-vdW-DF2": {"apart": {"CCHCH(O)CHC*": "C to 3 Ir (×2); C to 1 Ir (×2); O to 1 Ir", "CCHCHCHC*": "C to 3 Ir (×2)", "O*": "O to 3 Ir"}, "along_the_path": {"before": {"eV_against_the_top_on_the_structures_mesh": -0.53, "parting_C4–O6_Å": 1.44, "bonded": "C to 3 Ir (×2); C to 1 Ir (×2); O to 1 Ir"}, "top": {"eV_against_the_top_on_the_structures_mesh": 0.0, "parting_C4–O6_Å": 2.01, "bonded": "C to 3 Ir (×2); C to 1 Ir (×2); O to 1 Ir"}, "after": {"eV_against_the_top_on_the_structures_mesh": -0.26, "parting_C4–O6_Å": 2.95, "bonded": "C to 3 Ir (×2); C to 1 Ir (×2); O to 1 Ir"}}, "at_the_top": {"bonds_to_the_slab_Å": {"C1–Ir(s)": [2.01, 2.01, 2.08], "C2–Ir(s)": [2.26], "O6–Ir(s)": [1.84], "C7–Ir(s)": [2.25], "C9–Ir(s)": [2.01, 2.01, 2.08]}, "own_bonds_Å": {"C1–C2": 1.43, "C2–H3": 1.09, "C2–C4": 1.46, "C4–H5": 1.09, "C4–C7": 1.46, "C7–H8": 1.09, "C7–C9": 1.43}, "bader_charge_e": -1.12, "bader_charges_e": {"C1": -0.36, "C2": -0.05, "H3": 0.07, "C4": 0.13, "H5": 0.08, "O6": -0.65, "C7": -0.05, "H8": 0.07, "C9": -0.36}, "work_function_eV": {"clean": 5.75, "with_it": 5.11}, "d_band_centre_of_the_bonded_atoms_when_clean_eV": -2.13, "largest_move_of_a_slab_atom_Å": 0.29, "wavenumbers_cm-1": "325i 154 245 247 315 380 417 465 511 526 560 587 612 804 850 866 905 983 1065 1182 1183 1289 1358 1361 3057 3060 3085", "structure_Å": "C1 0.00 0.00 1.30; C2 -0.90 -0.66 2.20; H3 -1.61 -0.05 2.76; C4 -0.72 -2.02 2.68; H5 -1.09 -2.24 3.69; O6 -2.39 -2.97 2.09; C7 0.36 -2.86 2.20; H8 0.54 -3.79 2.75; C9 1.39 -2.41 1.31; Ir(s) -1.42 -0.79 0.00; Ir(s) 0.02 1.62 0.12; Ir(s) 1.45 -0.77 0.14; Ir(s) -2.71 -3.17 0.29; Ir(s) -0.01 -3.23 0.00; Ir(s) 2.81 -3.19 0.11"}}, "run_times": ["a search for a fragment's poses with the learned potential PET-MAD (105 atoms): 599 s on 16 vCPUs (AMD EPYC).", "a search for a step's saddles with the learned potential PET-MAD (105 atoms): 684 s on 16 vCPUs (AMD EPYC).", "rev-vdW-DF2 search for a saddle and its ends in our DFT code, with the learned potential PET-MAD choosing the steps (105 atoms): 1,152 s on 16 vCPUs (AMD EPYC).", "rev-vdW-DF2 relaxation of a slab in our DFT code (96 atoms): 58 s on 16 vCPUs (AMD EPYC).", "rev-vdW-DF2 single point on a slab in our DFT code, with a search for lower electronic states, 3 runs (96 to 105 atoms): 30 to 856 s each on 16 vCPUs (AMD EPYC).", "r²SCAN+rVV10 single point on a slab in our DFT code, with a search for lower electronic states, 2 runs (96 to 105 atoms): 206 to 362 s each on 16 vCPUs (AMD EPYC).", "optB88-vdW single point on a slab in our DFT code, with a search for lower electronic states, 2 runs (96 to 105 atoms): 52 to 108 s each on 16 vCPUs (AMD EPYC).", "RPBE single point on a slab in our DFT code, with a search for lower electronic states, 2 runs (96 to 105 atoms): 39 to 65 s each on 16 vCPUs (AMD EPYC).", "searches for saddles and their ends with a learned potential, and not DFT (105 atoms): 18 s on one shared H100.", "rev-vdW-DF2 force constants of an adsorbate by finite differences in our DFT code, 2 runs (105 atoms): 864 to 966 s each on 16 vCPUs (AMD EPYC)."]}